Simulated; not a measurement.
{"formula": "La2Zn12Al5", "space_group": "R-3m", "property": "plasma frequency and Fermi velocity", "method": {"name": "r²SCAN", "program": "The DFT code and BoltzTraP2 26.3.1", "known_error": "In our tests on 28 metals, its plasma frequencies missed the measured ones by 13% in the median and were mostly too high, most of all in the magnets Fe and FeSn, at 1.7 and 2.6 times the measured."}, "notes": ["BoltzTraP2 interpolated the bands from 3984 irreducible k-points. The sums over the Fermi surface are at 300 K, without spin–orbit coupling. The plasma frequency is Drude's, unscreened. All electrons are taken to have one mean free path λ, which isn't calculated. Correlations that make electrons heavier are left out."], "structure": {"cell": {"a": 9.091, "c": 13.392}, "sites": [["La", "6c", 0, 0, 0.3355], ["Zn", "18f", 0.2912, 0, 0], ["Zn", "18h", 0.1625, 0.8375, 0.488], ["Al", "6c", 0, 0, 0.0988], ["Al", "9d", 0.5, 0, 0.5]], "relaxed_in": "r²SCAN", "starting_structure": "a calculated one from the Alexandria database"}, "values": {"plasma_frequency_eV": 4.18, "rms_fermi_velocity_1e5_m_per_s": 5.74, "resistivity_times_mean_free_path_1e-16_ohm_m2": 17.6, "lowest_plasma_frequency_eV": 4.13, "highest_plasma_frequency_eV": 4.29, "resistivity_times_mean_free_path_along_best_axis_1e-16_ohm_m2": 16.5, "resistivity_times_mean_free_path_along_worst_axis_1e-16_ohm_m2": 18.2}, "ground_state": {"method": "r²SCAN", "program": "dft", "energy_above_hull_meV_per_atom": 38, "magnetic_order": "none"}, "notes_on_the_results": {"notes": ["The plasma frequency is 4.13 eV in the ab plane and 4.29 along c, with a root mean square of 4.18. On their own k-mesh, these sums have 0.34 states per eV and atom at the Fermi level.", "The resistivity times λ is 18.2 × 10⁻¹⁶ Ω m² in the ab plane and 16.5 along c, with a harmonic mean of 17.6."]}, "run_times": {"this_property": ["r²SCAN single point with band energies, 13 runs (19 atoms, 175 k-points): from 12 s (bands at 35 k-points) to 1.8 min (bands at 1,328 k-points) on 16 vCPUs (AMD EPYC), summing to 13 min.", "BoltzTraP2, band interpolation and Boltzmann transport, 5 runs (19 atoms, 7 bands): from 3 s (35 irreducible k-points) to 13 s (1,353 irreducible k-points) on 4 vCPUs (Intel Xeon), summing to 30 s.", "BoltzTraP2, band interpolation and Boltzmann transport (19 atoms, 7 bands, 3,984 irreducible k-points): 58 s on 32 vCPUs (Intel Xeon).", "Together these used 4.0 vCPU-hours."]}}